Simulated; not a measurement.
{"formula": "Ni2Ge0.75Fe0.25O4", "space_group": "Fd-3m", "property": "random alloy", "of": {"alloy": "Ni2Ge1-xFexO4", "x": 0.25}, "method": {"name": "r²SCAN+U (U = 2.4 eV on Ni and 2.5 eV on Fe) on a special quasirandom cell of 112 atoms, at 0 K and without the entropy of mixing", "program": "The DFT code, and icet 4.0 for the arrangement", "known_error": "We have no test on such alloys, and in our tests on eight alloys of two metals, the mixing energy missed the measured or fitted one by 17 meV per atom on average, and by 48 in Cu–Au."}, "notes": ["In our tests two codes' mixing energies differed by up to 1.3 meV per atom, which here would be 0.05 eV in the interaction parameter.", "r²SCAN+U can choose the wrong magnetic order for an end member, or give one to a crystal that really has none.", "The cell holds only 4 Fe atoms, so it is a rough stand-in for a random alloy.", "The distances are means over each shared site's 4 nearest atoms.", "Our list of phases has no other structure of this formula, so none was compared."], "caution": "Some of these results are doubtful; see the notes after them.", "values": {"mixing_energy_meV_per_atom": 4.5, "interaction_parameter_eV_per_shared_site": 0.169, "formation_energy_eV_per_atom": -1.516, "net_spin_moment_μB_per_atom": 0.36, "mean_sizes_of_spin_moments_in_atomic_spheres_μB": {"Ni": 1.61, "Fe": 3.72, "O": 0.1}, "density_g_per_cm3": 5.91, "volume_Å3_per_atom": 10.02, "volume_above_vegards_law_percent": 0.1, "mean_nearest_neighbour_distances_Å": {"Ge–O": 1.78, "Fe–O": 1.91}}, "structure": {"origin_choice": 2, "cell": {"a": 8.248}, "sites": [["Ni", "16c", 0, 0, 0], [{"Ge": 0.75, "Fe": 0.25}, "8b", 0.375, 0.375, 0.375], ["O", "32e", 0.2482, 0.2482, 0.2482]], "relaxed_in": "r²SCAN+U", "starting_structure": "one between the relaxed Ni2GeO4 and Ni2FeO4, both begun in the structure of Ni2GeO4, which is a calculated one from the Materials Project"}, "ground_state": {"method": "r²SCAN+U", "program": "dft", "energy_above_hull_meV_per_atom": 8}, "notes_on_the_results": {"notes": ["The cell has no gap in r²SCAN+U, so HSE06 wasn't run.", "Among measured and predicted phases the hull is of Ni2GeO4 (Fd-3m), NiFe2O4 (Imma), Ni7O8 (Fm-3m) and O, and lies 3 meV per atom below the end members in this structure, from which the mixing energy is taken.", "The mixing energy takes the end members on the cell's own k-points, and would be 4.5 meV per atom with them on their usual meshes. In our tests on small cells of metals, the k-points left errors of up to 4 meV per atom in the mixing energy.", "The cell's spins were started in the ferrimagnetic order that was found for Ni2FeO4, with its ions' orbitals filled as in the end members. Another cell, which was started in Ni2GeO4's order, gave a mixing energy of 10.5 meV per atom, at x = 0.25. No other start was tried, so a lower state may exist, and a real alloy's spins may be disordered. The mixing energy is taken from each end member's own lowest state, which for Ni2GeO4 is antiferromagnetic.", "Of its spins, 4 of the 4 on Fe ended against the net moment, and none had turned over.", "The cell comes out as a metal with its U, which suits insulators: a U favours moments, and an order of charges or orbitals that would open a gap can be missed.", "The structure is the supercell's average, in Ni2GeO4's symmetry, and the atoms lie up to 0.13 Å from its sites. A learned potential took the relaxation's first steps, and DFT finished it.", "The formation energy is relative to Ni's fitted energy, diamond Ge, Fe's fitted energy and O₂'s fitted energy."]}, "run_times": {"this_property": ["r²SCAN+U single point, 26 runs: from 4 s (14 atoms, 4×4×4 k-mesh, spin-polarised) to 78 s (28 atoms, 216 k-points, spin-polarised) on 4 vCPUs, summing to 8.7 min.", "r²SCAN+U single point, 5 runs (spin-polarised): from 10 s (14 atoms, 864 k-points) to 48 s (28 atoms, 432 k-points) on 16 vCPUs (AMD EPYC), summing to 2.0 min.", "r²SCAN+U single point, 2 runs (112 atoms, 108 k-points, spin-polarised): 16 to 17 min each on 32 vCPUs (AMD EPYC).", "r²SCAN+U relaxation (14 atoms, 4×4×4 k-mesh, spin-polarised, 5 steps): 8 s on 4 vCPUs (Intel Xeon 6975P-C).", "r²SCAN+U relaxation, 2 runs (14 atoms, 7×7×7 k-mesh, spin-polarised): 15 s (4 steps) and 15 s (5 steps) on 16 vCPUs (AMD EPYC).", "r²SCAN+U relaxation, 2 runs (112 atoms, 60 k-points, spin-polarised): 18 min (6 steps) and 18 min (5 steps) on 32 vCPUs (AMD EPYC).", "r²SCAN+U single point with band energies (28 atoms, 216 k-points, bands at 64 k-points, spin-polarised): 4 s on one H100 GPU.", "r²SCAN+U single point with band energies (28 atoms, 216 k-points, bands at 6 k-points, spin-polarised): 54 s on 4 vCPUs (AMD EPYC 9R45).", "r²SCAN+U single point with band energies, 3 runs (14 atoms, 9×9×9 k-mesh, spin-polarised): from 9 s (bands at 20 k-points) to 17 s (bands at 12 k-points) on 16 vCPUs (AMD EPYC), summing to 39 s.", "r²SCAN+U single point with band energies, 4 runs (112 atoms, 108 k-points, spin-polarised): from 15 min (bands at 7 k-points) to 20 min (bands at 56 k-points) on 32 vCPUs (AMD EPYC), summing to 71 min.", "The learned potential PET-OMat, first guess at the structure, which DFT may not use (14 atoms): 12 s on 4 vCPUs (AMD EPYC).", "r²SCAN+U search for the lowest filling of the orbitals, 2 runs (14 atoms, 16 k-points, spin-polarised, light settings): 7 to 9 s each on 4 vCPUs (AMD EPYC).", "The learned potential PET-OMat, relaxations of the shaken end members, with the choice of their supercell, 2 runs (112 atoms): 43 to 44 s each on 4 vCPUs (AMD EPYC).", "icet and the learned potential PET-OMat, search for a special quasirandom structure, and its relaxation to start DFT from, 2 runs (112 atoms): 41 s each on 4 vCPUs (Intel Xeon).", "r²SCAN+U relaxation, unconverged, 2 runs (112 atoms, 60 k-points, spin-polarised, 6 steps): 26 to 31 min each on 32 vCPUs (AMD EPYC).", "Together these used 107 vCPU-hours and 4 s of an H100.", "Its runs, timed or not, include those on its pure end members."]}}